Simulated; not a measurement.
{"formula": "NaLi2Nb3N6", "space_group": "C2/m", "property": "spin–orbit splittings at the band edges", "method": {"name": "r²SCAN with spin–orbit coupling", "program": "dft", "known_error": "In our tests on 11 semiconductors with no atom heavier than tellurium, r²SCAN's split-off energies were typically 5% under the measured ones (in Carrier and Wei, arXiv:cond-mat/0403409), while its gaps are usually too narrow, and its spin splittings have had only one test against measurement (Sakano et al., arXiv:1205.3005)."}, "notes": ["The bands, and so the gap, were made self-consistent with spin–orbit coupling, with no atom moved.", "The crystal has an inversion, which with time reversal keeps every level twofold, so no band's spins are split.", "Coordinates of k are in the reciprocal axes of the conventional cell.", "The remaining notes are on the crystal's structure and ground state.", "The gap in r²SCAN is typically 20 to 30% too narrow, by our tests."], "values": {"r²SCAN_gap_without_the_coupling_eV": 1.29, "r²SCAN_gap_with_the_coupling_eV": 1.27, "valence_top_at": "Γ", "conduction_bottom_at": "zone-boundary point k = (0.5, 0.5, 0)", "valence_spin_splitting_meV": 0, "valence_spin_splitting_coefficient_α_eV_Å": 0, "conduction_spin_splitting_meV": 0, "conduction_spin_splitting_coefficient_α_eV_Å": 0}, "structure": {"cell": {"a": 13.842, "b": 3.103, "c": 6.38, "beta": 105.41}, "sites": [["Na", "2a", 0, 0, 0], ["Li", "4i", 0.3319, 0, 0.6624], ["Nb", "2c", 0, 0, 0.5], ["Nb", "4i", 0.3291, 0, 0.1734], ["N", "4i", 0.1601, 0, 0.6026], ["N", "4i", 0.1772, 0, 0.0607], ["N", "4i", 0.4894, 0, 0.2777]], "relaxed_in": "r²SCAN", "starting_structure": "a calculated one from the Alexandria database"}, "ground_state": {"method": "r²SCAN", "program": "dft", "energy_above_hull_meV_per_atom": 50, "magnetic_order": "none"}, "notes_on_the_results": {"notes": ["Without the coupling, neither edge is a threefold level that lies clear of the other bands, so no split-off energy is given."]}, "run_times": {"this_property": ["r²SCAN+SOC single point with band energies (12 atoms, 80 k-points, with a search for the band edges over many further k-points): 13 s on 16 vCPUs (Intel Xeon)."]}}